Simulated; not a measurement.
{"formula": "Pb2NdAl3O8", "space_group": "Pn-3m", "property": "orbital make-up of the electronic states", "method": {"name": "r²SCAN, with Löwdin's projections of the states", "program": "our DFT code", "known_error": "In our tests on 61 crystals, our DFT code and VASP agreed within 0.05 eV on a centre and 1 point on a share nine times in ten, but another choice of orbitals often changes a share by 10 to 60% of itself, and typically moves a centre by 0.1 eV, or by 0.3 for an early metal's d and 0.7 for a metal's p."}, "notes": ["Our DFT code projects the states on free atoms' orbitals, made orthogonal by Löwdin's method, and our own script averages over energy, so counts and shares are approximate.", "A shell's centre is the mean energy of the middle 80% of its filled states, over all its element's atoms, and its marks are the means around their 10% and 90% points. Its count includes its share of the bonds, so a formally empty shell has one too.", "What a shell has below the lowest energy that is counted, as in the 2s bands of N, O and F, is left out, so its count can be short.", "Energies are from the valence-band top, and states are counted down to −12 eV, or −17 for Pb 6s. A shell may have gaps between its marks, so its centre is a mean and needn't be a level. Weight in a distant band can pull a mark far out, and the centre too.", "The shares of the highest filled and the lowest empty state are means over any states that are degenerate with them. Those within 0.3 eV can differ, since a flatter band nearby can outweigh that state.", "The rest of the states lies in shells that aren't named, such as most elements' outer s, or in no orbital, as between the atoms. Most metals' empty p shells aren't projected on, so their neighbours' counts and shares take in part of that weight.", "The d shell of Nd is wide enough to take in part of the neighbours' states, so its weight in the filled states can be too high.", "These states are calculated without spin–orbit coupling, which would split Pb 6p.", "The remaining notes are on the crystal's structure and ground state.", "Nd is calculated as trivalent, with its 4f electrons held in the core, so their moment and levels are left out. Its PAW file is pslibrary's, regenerated with an added f projector that was set by agreement with VASP.", "The gap in r²SCAN is usually too narrow, but the 4f levels that are left out, above all Pr's and Tb's, can really lie inside a wide gap, and make the real one narrower still.", "With spin–orbit coupling a gap in r²SCAN is usually too narrow, so it needn't be nearer the real one than the gap without.", "The ground state's values with spin–orbit coupling are our DFT code's without it, plus the changes that VASP finds in r²SCAN, since our DFT code can't add it with our PAW files that hold 4f electrons in the core."], "caution": "The crystal's structure or ground state is in some doubt; see the notes after the results.", "values": {"filled_shells": {"Pb 6s": {"electrons_per_atom": 1.8, "centre_eV": -5.41, "lower_mark_eV": -6.9, "upper_mark_eV": -0.4}, "Pb 6p": {"electrons_per_atom": 1.0, "centre_eV": -2.22, "lower_mark_eV": -3.5, "upper_mark_eV": -0.4}, "Nd 5d": {"electrons_per_atom": 1.2, "centre_eV": -2.3, "lower_mark_eV": -4.8, "upper_mark_eV": -0.8}, "Al 3p": {"electrons_per_atom": 0.7, "centre_eV": -3.2, "lower_mark_eV": -5.2, "upper_mark_eV": -1.6}, "O 2p": {"electrons_per_atom": 5.1, "centre_eV": -2.06, "lower_mark_eV": -4.6, "upper_mark_eV": -0.6}}, "shares_within_0.3_eV_of_the_valence_band_top_percent": {"O 2p": 71, "Pb 6s": 18, "Pb 6p": 8, "Nd 5d": 1, "the rest": 1}, "shares_within_0.3_eV_of_the_conduction_band_bottom_percent": {"Pb 6p": 69, "O 2p": 6, "Al 3p": 5, "Nd 5d": 2, "Pb 6s": 1, "the rest": 17}, "shares_of_the_highest_filled_state_percent": {"O 2p": 70, "Pb 6s": 21, "Pb 6p": 8, "the rest": 1}, "shares_of_the_lowest_empty_state_percent": {"Pb 6p": 69, "Al 3p": 5, "O 2p": 4, "Nd 5d": 2, "the rest": 19}}, "structure": {"origin_choice": 2, "cell": {"a": 9.546}, "sites": [["Pb", "8e", 0.3827, 0.3827, 0.3827], ["Nd", "4b", 0, 0, 0], ["Al", "12f", 0.5, 0.25, 0.75], ["O", "8e", 0.1418, 0.1418, 0.1418], ["O", "24k", 0.0938, 0.0938, 0.7635]], "relaxed_in": "r²SCAN", "starting_structure": "a measured one from the Crystallography Open Database"}, "ground_state": {"method": "r²SCAN", "program": "our DFT code", "energy_above_hull_meV_per_atom": 16, "magnetic_order_without_4f_moments": "none"}, "notes_on_the_results": {"notes": ["The remaining notes are on the crystal's structure and ground state.", "The ground state's band edges weren't searched for again with spin–orbit coupling, so its gap with that may be too wide."]}, "run_times": {"this_property": ["Our DFT code, r²SCAN single point with density of states (56 atoms, 3×3×3 k-mesh, 6×6×6 k-mesh for the density of states): 61 s on 16 vCPUs (AMD EPYC)."]}}